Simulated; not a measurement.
{"formula": "Ni2P", "space_group": "P-62m", "property": "relaxed structure and ground state", "method": {"name": "PBEsol", "program": "dft", "in_general": "The crystal is relaxed with density functional theory in a plane-wave PAW code, using PBEsol, a GGA functional, with spin. DFT starts from a learned potential's guess (PET-MAD or PET-OMat) where that lies near the starting structure, and from the starting structure too where the guess goes far. A few collinear magnetic orders are tried wherever a moment survives, and the relaxation keeps the starting symmetry unless such an order lowers it. All this is at 0 K, for perfectly ordered crystals, without zero-point energy, spin–orbit coupling, a Hubbard U or long-range dispersion forces."}, "values": {"volume_Å3_per_atom": 10.76, "density_g_per_cm3": 7.63, "formation_energy_eV_per_atom": -0.564, "band_gap_eV": 0.0, "magnetic_order": "none"}, "structure": {"cell": {"a": 5.802, "c": 3.321}, "sites": [["Ni", "3f", 0.3998, 0, 0], ["Ni", "3g", 0.7407, 0, 0.5], ["P", "1a", 0, 0, 0], ["P", "2d", "1/3", "2/3", 0.5]], "relaxed_in": "PBEsol", "starting_structure": "a measured one from the Crystallography Open Database", "before_relaxation": {"space_group": "P-62m", "cell": {"a": 5.859, "c": 3.382}, "sites": [["Ni", "3f", 0.4043, 0, 0], ["Ni", "3g", 0.7425, 0, 0.5], ["P", "1a", 0, 0, 0], ["P", "2d", "1/3", "2/3", 0.5]]}}, "measured": ["Measured at an unlisted temperature: a = 5.859 Å and c = 3.382 Å (Arkiv foer Kemi 23, 335, 1965; COD 1537576). The relaxed volume is 3.7% smaller. In the measured cell, the relaxed fractional coordinates put every atom within 0.03 Å of its measured place."], "notes_on_the_results": {"notes": ["Relaxed Ni₂P: space group P-62m, 9 atoms in the primitive cell, 10.76 Å³ per atom, 7.63 g/cm³", "Neighbours: Ni1 has 5 P (1 at 2.32 and 4 at 2.43 Å) and 6 Ni (2 at 2.58 and 4 at 2.63 Å). Ni2 has 4 P (2 at 2.18 and 2 at 2.24 Å) and 8 Ni (2 at 2.58, 2 at 2.61 and 4 at 2.63 Å) [NiP₄ tetrahedron, angles 96 to 115°]. P1 has 9 Ni (6 at 2.24 and 3 at 2.32 Å) [PNi₉ tricapped trigonal prism]. P2 has 9 Ni (3 at 2.18 and 6 at 2.43 Å) [PNi₉ tricapped trigonal prism].", "Formation energy: −0.564 eV per atom, from ferromagnetic fcc Ni (space group Fm-3m) and black P (space group Cmce; measured enthalpies usually start from red P or else from white P, which lies higher).", "Magnetism: no moments. No lower state came from starting with parallel spins.", "Band gap (PBEsol): none, so it is a metal. The density of states at the Fermi level, averaged over about 0.1 eV, is 0.68 per eV per atom."]}, "run_times": {"this_calculation": ["PBEsol single point, 5 runs (9 atoms): from 5 s (112 k-points, spin-polarised) to 9 s (1,215 k-points) on 4 vCPUs (AMD EPYC), summing to 34 s.", "PBEsol relaxation (9 atoms, 539 k-points, 7 steps): 10 s on 4 vCPUs (AMD EPYC).", "PBEsol single point with band energies (9 atoms, 588 k-points, bands at 209 k-points): 15 s on 4 vCPUs (AMD EPYC).", "Together these used 3.9 vCPU-minutes."]}}